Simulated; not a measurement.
{"conductor": "Pt2Al3 (space group P-3m1)", "space_group": "P-3m1 (164)", "shape": "a free-standing wire along [2-1-10]", "atoms_in_the_bare_cut's_repeat": "Al3Pt2", "nominal_diameter_nm_at_r²SCAN's_lattice": 0.49, "series": ["The wires of Pt2Al3 (space group P-3m1) along [2-1-10]"], "about": "The ballistic conductance counts the channels that are open along the current, with the atoms at rest. It's the most that this perfect periodic structure could pass, with ideal contacts, and isn't a resistivity: a real line conducts far less once it's longer than a mean free path, and roughness can scatter its surface's states most.", "method": "Plane-wave PAW DFT in VASP, in r²SCAN, PBEsol, RPBE and PBEsol+SOC, at 450 eV, with the datasets Al and Pt, about 11 Å of vacuum and no dipole correction. The structure is r²SCAN's, and in PBEsol and RPBE it's scaled evenly to that method's own bulk volume, without being relaxed again. PBEsol+SOC adds spin–orbit coupling to PBEsol's converged potential, without further self-consistency. The self-consistent run, which gives the work function, has a Gaussian smearing of 0.06 eV, and k-points that span 60 Å or more. In its fixed potential we took the bands and their slopes at 71 k-points in r²SCAN, on a mesh that is 8 times as fine near the Fermi level. Our own script then continued each level linearly across its cell of that mesh, found the chemical potential at 300 K, and averaged the number of open channels over the electrons' energies. The bulk's values are calculated likewise, along the same direction. The nominal diameter and cross-section are those of a cylinder that holds the conductor's atoms at the bulk's mean volume for an atom. The excess energy is at 0 K, over as much of the bulk crystal as its atoms make. 1 fΩ m² is 10⁻¹⁵ Ω m², and one quantum is 77.5 µS.", "structure_found_by": "Of the round cuts of about this diameter through the crystal, we took the one that breaks the fewest bonds for its girth and keeps near the formula, by a count of bonds and not by DFT. It keeps r²SCAN's bulk lattice along its axis, in the shortest repeat. PBEsol relaxed all its atoms, both as cut and from a shaken start with no symmetry. The shaken one ended no lower, to within 4 meV, so r²SCAN then relaxed the other. Longer repeats and other packings weren't searched, so it needn't be the lowest form, and a real wire might reconstruct or break up. r²SCAN's relaxation has 0.1 eV of smearing, and k-points that span 80 Å or more. With those it also tried a start with parallel moments and one with mixed signs. No moment of 0.1 μB stayed that lowers the cell by 3 meV, so the final runs start with no spin. r²SCAN was also searched again with its final run's settings, from parallel and mixed moments, and the lowest settled state is taken if it's over 3 meV lower, in that method alone and with no further relaxation.", "tests": "Our sums gave free electrons' exact conductance within 1% in one, two and three dimensions, but they can miscount at a node or a small gap, usually upwards, unless the mesh there is very fine. Several metals' bulk conductances are within about 1% of those that a second code, our DFT code, gave by another method, and CoSi's and CuAl2's within 3%. A finer mesh moved most tested bulks' by at most about 1%. In six wires, of Cu, Ru, Mo, NiAl, CoSi and NbAs, a cutoff of 600 eV, 5 Å more vacuum or denser k-points in the self-consistent run moved r²SCAN's conductance by at most 1.3%, its excess energy by 0.2% and its work function by 0.09 eV (2%). Two other settings matter more. ", "lab_check": "The conductance hasn't been checked against measurements. The work functions missed our check, on 24 clean faces of ten elements, in films of 1.5 nm or more, against Derry, Kern and Worth's recommended values (as arXiv:1902.07811 quotes them). On average r²SCAN's were 0.28 eV (5.9%) off, PBEsol's 0.20 eV (4.2%) and RPBE's 0.41 eV (8.7%), mostly too low, where our mark was 5%. Their changes between faces were 38 to 43% off, against a mark of 35%, though about 89% had the right sign.", "doubts": ["Some of these results are doubtful; see the notes after them."], "results": {"r²SCAN": {"ballistic_conductance_along": {"[2-1-10]": {"in_quanta_of_2e2_over_h": 3.0, "per_area_of_the_cross_section_per_fOhm_m2": 1.23, "the_bulk's_per_fOhm_m2": 0.484, "over_the_bulk's": 2.54, "quanta_with_the_chemical_potential_shifted_by_eV": {"-0.2": 3.0, "-0.1": 3.0, "+0.1": 3.0, "+0.2": 2.97}, "conductivity_over_the_bulk's_if_all_states_had_one_lifetime": 2.72}}, "density_of_states_at_the_chemical_potential_per_eV_and_atom_of_the_conductor": 0.323, "the_bulk's_density_of_states": 0.167, "work_function_eV": 4.07, "excess_energy_eV_per_atom": 1.483, "excess_energy_per_nominal_surface_J_m2": 1.83}, "PBEsol": {"lengths_scaled_by": 0.9989, "ballistic_conductance_along": {"[2-1-10]": {"in_quanta_of_2e2_over_h": 3.0, "per_area_of_the_cross_section_per_fOhm_m2": 1.23, "the_bulk's_per_fOhm_m2": 0.485, "over_the_bulk's": 2.54, "quanta_with_the_chemical_potential_shifted_by_eV": {"-0.2": 2.93, "-0.1": 2.99, "+0.1": 3.0, "+0.2": 2.96}, "conductivity_over_the_bulk's_if_all_states_had_one_lifetime": 2.71}}, "density_of_states_at_the_chemical_potential_per_eV_and_atom_of_the_conductor": 0.34, "the_bulk's_density_of_states": 0.176, "work_function_eV": 4.05, "excess_energy_eV_per_atom": 1.498, "excess_energy_per_nominal_surface_J_m2": 1.85}, "RPBE": {"lengths_scaled_by": 1.0132, "ballistic_conductance_along": {"[2-1-10]": {"in_quanta_of_2e2_over_h": 3.0, "per_area_of_the_cross_section_per_fOhm_m2": 1.2, "the_bulk's_per_fOhm_m2": 0.474, "over_the_bulk's": 2.53, "quanta_with_the_chemical_potential_shifted_by_eV": {"-0.2": 2.93, "-0.1": 2.99, "+0.1": 3.0, "+0.2": 2.97}, "conductivity_over_the_bulk's_if_all_states_had_one_lifetime": 2.71}}, "density_of_states_at_the_chemical_potential_per_eV_and_atom_of_the_conductor": 0.347, "the_bulk's_density_of_states": 0.181, "work_function_eV": 3.97, "excess_energy_eV_per_atom": 1.208, "excess_energy_per_nominal_surface_J_m2": 1.45}, "PBEsol+SOC": {"lengths_scaled_by": 0.9989, "ballistic_conductance_along": {"[2-1-10]": {"in_quanta_of_2e2_over_h": 3.0, "per_area_of_the_cross_section_per_fOhm_m2": 1.23, "the_bulk's_per_fOhm_m2": 0.478, "over_the_bulk's": 2.58, "quanta_with_the_chemical_potential_shifted_by_eV": {"-0.2": 2.99, "-0.1": 3.0, "+0.1": 3.0, "+0.2": 2.94}, "conductivity_over_the_bulk's_if_all_states_had_one_lifetime": 2.75}}, "density_of_states_at_the_chemical_potential_per_eV_and_atom_of_the_conductor": 0.356, "the_bulk's_density_of_states": 0.178}}, "agreement_on_the_conductance_per_area": {"[2-1-10]": {"range_across_methods_as_percent_of_their_mean": 3, "it_is": "above the bulk's in every method"}}, "inside_the_wire": {"about": "In r²SCAN. The shares of the conductance along [2-1-10] weigh each state by its projections on the atoms' spheres, which favour d orbitals.", "a_bond_joins_atoms_of_the_ideal_cut_within_A": 3.09, "percent_of_the_bulk's_bonds_lost": 50, "mean_change_in_a_bond's_length_percent": -0.8, "widest_distance_across_between_nuclei_A": 3.4, "percent_of_atoms_that_lost_a_bond": 100, "percent_of_the_conductance_on_those": 100}, "structure_in_r²SCAN": {"repeat_A": [[4.2083, 0.0, 0.0]], "currents'_directions": {"[2-1-10]": [1.0, 0.0, 0.0]}, "atoms_A": [["Pt", 2.104, 3.513, 5.772], ["Al", 0.0, 2.189, 5.909], ["Pt", 0.0, 4.106, 7.509], ["Al", 0.0, 4.644, 5.07], ["Al", 2.104, 4.422, 8.433]]}, "notes_on_the_results": {"doubts": ["An atom moved by 0.9 Å from the ideal cut, so this has partly rebuilt itself, and may no longer have the named faces or the crystal's packing."]}, "run_times": ["r²SCAN relaxation of a bulk crystal, in VASP, 2 runs (5 atoms): 61 to 203 s each on 16 vCPUs (AMD EPYC, Intel Xeon).", "r²SCAN bands of a bulk crystal, in VASP (5 atoms): 246 s on 32 vCPUs (AMD EPYC).", "PBEsol relaxation of a bulk crystal, in VASP, 2 runs (5 atoms): 23 to 69 s each on 16 vCPUs (AMD EPYC).", "PBEsol bands of a bulk crystal, in VASP (5 atoms): 150 s on 32 vCPUs (Intel Xeon).", "RPBE relaxation of a bulk crystal, in VASP, 2 runs (5 atoms): 21 to 86 s each on 16 vCPUs (AMD EPYC).", "RPBE bands of a bulk crystal, in VASP (5 atoms): 104 s on 32 vCPUs (AMD EPYC).", "PBEsol bands with spin–orbit coupling of a bulk crystal, in VASP (5 atoms): 819 s on 32 vCPUs (AMD EPYC).", "PBEsol relaxation of a wire, in VASP, 2 runs (5 atoms): 120 to 163 s each on 16 vCPUs (AMD EPYC).", "r²SCAN relaxation of a wire, in VASP (5 atoms): 104 s on 16 vCPUs (AMD EPYC).", "r²SCAN single point of a wire, in VASP, 4 runs (5 atoms): 109 to 187 s each on 16 vCPUs (AMD EPYC, Intel Xeon).", "r²SCAN bands of a wire, in VASP (5 atoms): 254 s on 16 vCPUs (AMD EPYC).", "r²SCAN single point of a bulk crystal, in VASP (5 atoms): 490 s on 16 vCPUs (AMD EPYC).", "PBEsol bands of a wire, in VASP (5 atoms): 120 s on 16 vCPUs (Intel Xeon).", "PBEsol single point of a bulk crystal, in VASP (5 atoms): 208 s on 16 vCPUs (AMD EPYC).", "RPBE bands of a wire, in VASP (5 atoms): 124 s on 16 vCPUs (Intel Xeon).", "RPBE single point of a bulk crystal, in VASP (5 atoms): 136 s on 16 vCPUs (Intel Xeon).", "PBEsol bands with spin–orbit coupling of a wire, in VASP (5 atoms): 613 s on 16 vCPUs (AMD EPYC)."]}